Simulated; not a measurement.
{"formula": "Ti5Mn4In", "space_group": "P4/mmm", "property": "magnetocrystalline anisotropy and orbital moments", "method": {"name": "r²SCAN with spin–orbit coupling, in the projected form, by second variation, summed by tetrahedra", "program": "dft", "known_error": "On 20 ferromagnetic metals in our tests, given their measured structures and orders, it had the measured easy direction for 16 and the anisotropy constant within a factor of two for 10, but another order can reverse its sign. r²SCAN has no unique form for spins that can tilt. On 60 random magnets with small cells, in the DFT code but with smearing, older PAW data and coarser k-meshes, the spin–orbit part in its multicollinear form, which we trust less, differed from the projected form's by a median of 21%, and had the other sign for 6. In the projected form, second variation came within 10% of self-consistent runs for 56 of the 58 of those that had both."}, "notes": ["The anisotropy is for 0 K, and includes the dipolar energy. We haven't tested the orbital moments against measurements.", "An element's sites are numbered as they come in the structure.", "The remaining notes are on the crystal's structure and ground state.", "r²SCAN can give a metal moments that are too large, or that the real one lacks, and can choose the wrong order."], "caution": "Some of these results are doubtful; see the notes after them.", "values": {"anisotropy_constant_MJ_per_m3": -0.0018, "anisotropy_energy_meV_per_magnetic_atom": -0.0004, "easy_plane_at_right_angles_to": "c", "direction_is_clear_of_the_k_point_error": false, "spin_magnetisation_T": 0.17, "orbital_moments_μB": {"spins along c": {"Ti1": -0.012, "Ti2": -0.008, "Ti3": -0.006, "Mn1": 0.009, "Mn2": 0.008}, "spins along a": {"Ti1": -0.011, "Ti2": -0.009, "Ti3": -0.006, "Mn1": 0.01, "Mn2": 0.006}}}, "structure": {"cell": {"a": 3.052, "c": 15.793}, "sites": [["Ti", "1a", 0, 0, 0], ["Ti", "2g", 0, 0, 0.1944], ["Ti", "2g", 0, 0, 0.3722], ["Mn", "2h", 0.5, 0.5, 0.0945], ["Mn", "2h", 0.5, 0.5, 0.2889], ["In", "1d", 0.5, 0.5, 0.5]], "relaxed_in": "r²SCAN", "starting_structure": "a calculated one from the Open Quantum Materials Database"}, "ground_state": {"method": "r²SCAN", "program": "dft", "energy_above_hull_meV_per_atom": null, "magnetic_order": "ferrimagnetic", "kind_of_order_is_decided_in_this_method": false}, "notes_on_the_results": {"notes": ["Spin–orbit coupling is added to the collinear state by second variation. In r²SCAN the spin moments within atomic spheres are Ti1 −0.95, Ti2 −0.66, Ti3 −0.28, Mn1 2.45, Mn2 0.61 μB. The magnetic atoms are taken to be those of Mn1 and Mn2.", "The spins come out lying in the plane at right angles to c. Along c they cost 0.0004 meV per magnetic atom more, so K = −0.0018 MJ/m³, to within about 0.0119 from the k-points and how they are summed. K is too near its error, so which direction is easier isn't settled.", "In meV per magnetic atom, the energy along a less that along c is made of +0.0122 from spin–orbit coupling in second variation with smearing, −0.0055 from removing the smearing and −0.0072 from the dipolar fields between the atoms (without a sample's shape). Half the change in each element's spin–orbit energy is Ti +0.0012, Mn +0.0113, In −0.0001. That splits what two elements cause together equally between them, and would add up to the first part if second order were exact.", "Orbital moments are means over a site's atoms, projected on orthogonalised (Löwdin) atomic orbitals, in second variation, and positive where parallel to the atom's spin.", "The anisotropy field 2|K|/M would be 0.0270 T, but no field, magnetic hardness or energy product is given as a value, since K's sign isn't settled.", "The dipolar part is summed over the spin density of the run without spin–orbit coupling. It leaves out each atom's field on itself, taking an atom to be all the points that lie nearest to it. With touching spheres as the atoms, it would be −0.0067 meV per magnetic atom, in place of −0.0072.", "In its projected form, r²SCAN sees the spin density only along the direction that is being tested, so a tilt of the spins away from that direction has no exchange field.", "The finest k-mesh has 2,304 points. The directions' energies are summed on it by tetrahedra, which have no smearing but converge more slowly with the k-mesh. The density, the spin and orbital moments and the elements' shares have a Gaussian smearing of 0.1 eV. The PAW data and the cutoff, of 528 eV, are the defaults of the DFT code.", "The remaining notes are on the crystal's structure and ground state.", "The magnetic order is undecided, since the lowest states are too close to rank with confidence.", "The energy above the hull isn't given."]}, "run_times": {"this_property": ["r²SCAN single point (10 atoms, 288 k-points, spin-polarised): 21 s on 4 vCPUs (Intel Xeon).", "NumPy and SciPy, dipolar sum over the spin density: 4 s on 4 vCPUs (Intel Xeon).", "r²SCAN single point with force-theorem magnetic anisotropy, continued from the converged state (10 atoms, 288 k-points, 2,304-point k-mesh for the non-self-consistent bands, spin-polarised): 2.6 min on 4 vCPUs (Intel Xeon).", "Together these used 12 vCPU-minutes."]}}